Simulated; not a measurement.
{"formula": "HfSe3", "space_group": "P2_1/m", "property": "point defect", "of": {"defect": "Sb on Se's site", "site": ["Se", "2e", 0.6117, 0.25, 0.8307]}, "method": {"name": "DD-RSH-CAM supercell at one k-point, with the atoms held where r²SCAN+rVV10 left them after a search in PBEsol, and corrected for its size", "program": "VASP 6.6.1, with our DFT code for the band gap and the permittivities, and pydefect 0.10.1 for the correction", "known_error": "Four deep acceptors' levels were 0.4 to 1.2 eV deeper than measured."}, "notes": ["Charges from +3 to −1 were calculated, in a supercell of 48 atoms whose images lie 10.3 Å apart. There, at one mean-value k-point, away from Γ, VASP relaxed 17 defect structures with PBEsol, and then, with r²SCAN+rVV10, the best at each charge that the defect held. A relaxation stops, often at its first step in the second functional, once it is predicted to gain under 4 meV more in the first or 8 meV in the second, and that gain is counted. One that runs out of steps may have up to 50 meV left. The size correction (after Kumagai and Oba) uses a static permittivity of 6.7 to 16.5 by axis. Of three sites it is on the one that is lowest at a charge of −1, by 0.10 and 1.12 eV in PBEsol. Its other charges were started only there, and on another site its levels may differ.", "Only the nearest neighbours are listed, so longer bonds may be left out.", "The remaining notes are on the crystal's structure and ground state.", "With spin–orbit coupling a gap in r²SCAN+rVV10 is usually too narrow, so it needn't be nearer the real one than the gap without."], "caution": "Some of these results are doubtful; see the notes after them.", "values": {"host_band_gap_eV": 1.02, "stable_charges": [3, 2, 1, 0, -1], "transition_levels": [{"charges": "+3/+2", "above_valence_band_eV": 0.1, "below_conduction_band_eV": 0.91}, {"charges": "+2/+1", "above_valence_band_eV": 0.17, "below_conduction_band_eV": 0.85}, {"charges": "+1/0", "above_valence_band_eV": 0.5, "below_conduction_band_eV": 0.51}, {"charges": "0/-1", "above_valence_band_eV": 0.72, "below_conduction_band_eV": 0.3}]}, "structure": {"cell": {"a": 5.404, "b": 3.726, "c": 9.464, "beta": 97.66}, "sites": [["Hf", "2e", 0.214, 0.25, 0.3435], ["Se", "2e", 0.047, 0.25, 0.8259], ["Se", "2e", 0.6117, 0.25, 0.8307], ["Se", "2e", 0.7372, 0.25, 0.4469]], "relaxed_in": "r²SCAN+rVV10", "starting_structure": "a calculated one from the Materials Project"}, "ground_state": {"method": "r²SCAN+rVV10", "program": "our DFT code", "energy_above_hull_meV_per_atom": 0, "magnetic_order": "none"}, "notes_on_the_results": {"notes": ["VASP then ran DD-RSH-CAM on five of the defect's structures and on the perfect cell, with the atoms held. Those are the states that were stable in r²SCAN or might become so, and the hybrid hasn't tested any other charge. The valence-band top is the perfect cell's highest level, moved by r²SCAN's step from its k-point to the true top, and the gap of 1.0 eV is DD-RSH-CAM's by our DFT code. These values leave out spin–orbit coupling, which narrows the ground state's gap by 0.11 eV. DD-RSH-CAM's share of exact exchange falls from 100% at short range to 11% at long range, which is the inverse of the crystal's electronic permittivity, and is half way between at 0.4 Å. Where a band edge is made of d levels whose shell isn't full, DD-RSH-CAM's gap can be far too wide: by 1 to 3 eV in the monoxides from MnO to NiO (Liu et al., 2020, J. Phys.: Condens. Matter 32, 015502). In our tests it is 0.7 eV too wide in TiO₂, whose shell is empty, and in LiCoO₂, whose cobalt has no moment, it is 6.5 eV where HSE06 gives 4.2.", "As the Fermi level rises through the gap, the defect's charge goes from +3 to +2, then +1, then 0, then −1. (+3/+2) lies 0.10 eV above the valence-band top and 0.91 eV below the conduction-band bottom. (+2/+1) lies 0.17 eV above the valence-band top and 0.85 eV below the conduction-band bottom. (+1/0) lies 0.50 eV above the valence-band top and 0.51 eV below the conduction-band bottom. (0/−1) lies 0.72 eV above the valence-band top and 0.30 eV below the conduction-band bottom.", "Counting from the valence-band top, the study from r²SCAN+rVV10's energies, in HSE06's gap of 0.9 eV, has (+2/+1) at 0.13 eV; (+1/0) at 0.33 eV; (0/−1) at 0.75 eV. That puts (+2/+1) 0.82 eV, (+1/0) 0.61 eV and (0/−1) 0.19 eV below HSE06's conduction-band bottom.", "At a charge of −1, it has 2 Se at 2.67 to 2.89 Å and 2 Hf at 2.91 to 2.94 Å, where Se had 2 Se at 2.36 to 3.05 Å and 2 Hf at 2.74 Å, and lies 0.3 Å off the site. At a charge of 0, with one unpaired electron and 45% of the atoms' spin on one Sb, it has 2 Se at 2.65 to 2.93 Å and 2 Hf at 3.11 Å, where Se had 2 Se at 2.36 to 3.05 Å and 2 Hf at 2.74 Å, and lies 0.5 Å off the site. At a charge of +1, it has 3 Se at 2.62 to 2.96 Å and 1 Hf at 3.20 Å, where Se had 2 Se at 2.36 to 3.05 Å and 2 Hf at 2.74 Å, and lies 0.6 Å off the site, and one Se atom has moved 0.7 Å towards the defect's site. At a charge of +2, with one unpaired electron and 44% of the atoms' spin on one Sb, it has 4 Se at 2.60 to 3.14 Å, where Se had 2 Se at 2.36 to 3.05 Å and 2 Hf at 2.74 Å, and lies 1.0 Å off the site. At a charge of +3, it has 4 Se at 2.60 to 2.95 Å, where Se had 1 Se at 2.36 Å and 2 Hf at 2.74 Å, and lies 1.3 Å off the site.", "That near the valence-band top, and at so high a charge, (+3/+2) and (+2/+1) may not lie in the gap at all, given the error of the correction for the cell's size.", "The charges +2 and 0 are stable by 0.11 eV at most, which is within this method's error, so they may not all be stable.", "The remaining notes are on the crystal's structure and ground state.", "At its size, the gap in r²SCAN+rVV10 is typically 20 to 40% too narrow, by our tests, and can be under half the real one."]}, "run_times": {"this_property": ["Our DFT code, r²SCAN DFPT permittivity and Born charges with their ground state (8 atoms, 126 k-points, 840-point k-mesh for the density and further k-points of its own for the field's response): 10 min on 16 vCPUs (Intel Xeon).", "Our DFT code, RPA@r²SCAN dielectric matrix at one q-point with its ground state (8 atoms, 4 k-points, 788 empty bands, 150 eV screening cutoff): 22 s on 16 vCPUs (Intel Xeon).", "Our DFT code, DD-RSH-CAM single point (8 atoms, 80 k-points): 66 s on 16 vCPUs (AMD EPYC).", "Our DFT code, DD-RSH-CAM's screened stand-in single point with band energies (8 atoms, 80 k-points, bands at 4 k-points): 1.9 min on 16 vCPUs (AMD EPYC).", "Our DFT code, r²SCAN single point, 2 runs (8 atoms): 7 s (48 k-points) and 14 s (210 k-points) on 4 vCPUs (AMD EPYC).", "Our DFT code, r²SCAN single point with band energies (8 atoms, 126 k-points, bands at 191 k-points): 7 s on 16 vCPUs (AMD EPYC).", "Our DFT code, r²SCAN single point with band energies, 3 runs (8 atoms): from 10 s (126 k-points, bands at 19 k-points) to 12 s (126 k-points, bands at 24 k-points) on 4 vCPUs (AMD EPYC), summing to 33 s.", "Our DFT code, HSE06 single point with band energies (8 atoms, 80 k-points, bands at 4 k-points): 2.0 min on 16 vCPUs (Intel Xeon).", "Our DFT code, r²SCAN DFPT Γ-point phonons, permittivity and Born charges with their ground state (8 atoms, 126 k-points, 840-point k-mesh for the density and further k-points of its own for the field's response): 11 min on 16 vCPUs (AMD EPYC).", "pydefect, finite-size charge corrections, 22 runs: 2 to 3 s each on 4 vCPUs, summing to 47 s.", "Its runs, timed or not, include those on the perfect crystal, and the semilocal search for the defect's structures."]}}